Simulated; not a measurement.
{"formula": "In3Te4", "space_group": "R-3m", "property": "shifts of the vibrations at Γ with pressure", "method": {"name": "harmonic modes at Γ, from force constants by displacements in r²SCAN+rVV10, in cells with 2% less and more volume, with the shape and atoms relaxed", "program": "The DFT code, with our own scripts for the modes and their slopes", "known_error": "In our only test on a metal, Sb, the slope was nearly twice the measured one, while in 14 insulators without moments, half of 62 measured slopes, all under 10 cm⁻¹ per GPa, were met within 0.4."}, "notes": ["A Grüneisen parameter is −d ln ν/d ln V, and a slope is that times the frequency over the bulk modulus, both at zero pressure and 0 K.", "Under 50 cm⁻¹ neither a Grüneisen parameter nor a slope counts as a value, since a small error in the forces can change them much.", "In our tests, two codes' Grüneisen parameters differed by up to 0.15 for lines above 170 cm⁻¹, and mostly by up to 0.4 for those from 90 to 150, and none under 90 was compared. For a line near 90 cm⁻¹ that pressure softens fast, they were −5.9 and −4.4.", "The k-points can move a metal's low modes far: in our tests a denser mesh raised one by half in one metal, and made a large imaginary one real in another.", "The values leave out spin–orbit coupling."], "caution": "Some of these results are doubtful; see the notes after them.", "structure": {"cell": {"a": 4.279, "c": 41.023}, "sites": [["In", "3a", 0, 0, 0], ["In", "6c", 0, 0, 0.4257], ["Te", "6c", 0, 0, 0.1279], ["Te", "6c", 0, 0, 0.2907]], "relaxed_in": "r²SCAN+rVV10", "starting_structure": "a calculated one from the Materials Project"}, "values": {"highest_mode_slope_cm-1_per_GPa": 1.1, "highest_mode_gruneisen_parameter": 0.2, "least_gruneisen_parameter_of_modes_from_50_cm-1": 0.2, "modes": [{"frequency_cm-1": 23, "symmetry": "Eu", "allowed_in": "infrared", "gruneisen_parameter": null, "slope_cm-1_per_GPa": null, "kinetic_energy_and_motion": "Te 73%, In 27%"}, {"frequency_cm-1": 30, "symmetry": "Eg", "allowed_in": "Raman", "gruneisen_parameter": null, "slope_cm-1_per_GPa": null, "kinetic_energy_and_motion": "Te 52%, In 48%"}, {"frequency_cm-1": 55, "symmetry": "A1g", "allowed_in": "Raman", "gruneisen_parameter": 3.0, "slope_cm-1_per_GPa": 5.5, "kinetic_energy_and_motion": "Te 61%, In 39%"}, {"frequency_cm-1": 78, "symmetry": "Eg", "allowed_in": "Raman", "gruneisen_parameter": 1.5, "slope_cm-1_per_GPa": 3.8, "kinetic_energy_and_motion": "Te 98%"}, {"frequency_cm-1": 83, "symmetry": "A2u", "allowed_in": "infrared", "gruneisen_parameter": 1.0, "slope_cm-1_per_GPa": 2.7, "kinetic_energy_and_motion": "Te 70%, In 30%"}, {"frequency_cm-1": 91, "symmetry": "Eu", "allowed_in": "infrared", "gruneisen_parameter": 1.5, "slope_cm-1_per_GPa": 4.5, "kinetic_energy_and_motion": "In 79%, Te 21%; stretches In–Te"}, {"frequency_cm-1": 111, "symmetry": "A1g", "allowed_in": "Raman", "gruneisen_parameter": 1.0, "slope_cm-1_per_GPa": 3.6, "kinetic_energy_and_motion": "Te 96%"}, {"frequency_cm-1": 126, "symmetry": "A2u", "allowed_in": "infrared", "gruneisen_parameter": 0.7, "slope_cm-1_per_GPa": 3.0, "kinetic_energy_and_motion": "In 68%, Te 32%; stretches In–Te"}, {"frequency_cm-1": 133, "symmetry": "Eu", "allowed_in": "infrared", "gruneisen_parameter": 0.6, "slope_cm-1_per_GPa": 2.4, "kinetic_energy_and_motion": "In 54%, Te 46%; stretches In–Te"}, {"frequency_cm-1": 136, "symmetry": "Eg", "allowed_in": "Raman", "gruneisen_parameter": 0.8, "slope_cm-1_per_GPa": 3.7, "kinetic_energy_and_motion": "In 50%, Te 50%; stretches In–Te"}, {"frequency_cm-1": 155, "symmetry": "A2u", "allowed_in": "infrared", "gruneisen_parameter": 0.3, "slope_cm-1_per_GPa": 1.7, "kinetic_energy_and_motion": "In 61%, Te 39%"}, {"frequency_cm-1": 157, "symmetry": "A1g", "allowed_in": "Raman", "gruneisen_parameter": 0.2, "slope_cm-1_per_GPa": 1.1, "kinetic_energy_and_motion": "In 58%, Te 42%"}], "bulk_modulus_GPa": 30, "percent_change_of_axes_for_1_percent_of_volume": {"a": 0.16, "c": 0.67}}, "ground_state": {"method": "r²SCAN+rVV10", "program": "dft", "energy_above_hull_meV_per_atom": 23, "magnetic_order": "none"}, "notes_on_the_results": {"notes": ["If it's really a metal, free electrons largely hide the infrared lines.", "A separate calculation of its harmonic spectrum, by frozen waves, found no imaginary mode at its own wavevectors."]}, "run_times": {"this_property": ["r²SCAN+rVV10 relaxation in a fixed cell, 5 runs (7 atoms, 432 k-points): from 6 s (1 step) to 12 s (5 steps) on 16 vCPUs (AMD EPYC), summing to 46 s.", "r²SCAN+rVV10 finite-difference Γ-point phonons with their ground state, 3 runs (7 atoms, 432 k-points): 2.3 to 3.0 min each on 16 vCPUs, summing to 7.9 min.", "Together these used 2.3 vCPU-hours."]}}